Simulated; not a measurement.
{"material": "amorphous SiO₂/largely crystalline HfO₂ with an oxide layer of 50% Ga and 50% Sn", "family": "dipole layers between amorphous silica and largely crystalline hafnia", "design": {"dopant": "Sn", "codopant": "Ga", "share": 50}, "added_cations_1e14_per_cm2": {"Ga": 3.63, "Sn": 3.63}, "method": "Learned potentials made this structure. NEP89 quenched the two films, and PET-MAD relaxed them, and then, with every mass set to 25 u, melted the middle of the stack at 5000 K, held it at 3200 K for 4.5 ps, cooled it to 1400 K in 9 ps and then to 100 K, and relaxed it. r²SCAN at 500 eV (PAW, Γ point, dipole correction) then relaxed it for up to 12 steps, towards 0.12 eV/Å. Atoms tagged 0 stayed where the potentials put them, and those tagged 2 moved as one body. The undoped stacks' and crystalline oxides' values were calculated beforehand in the DFT code, with the same PAW files. A threshold shift is the vacuum step of a blank, which is the same stack with a layer of HfO₂, less this stack's.", "check_against_measurements": "This method missed its check: for six elements, differences between mean shifts were 0.32 V off, where 0.25 was allowed and predicting no change gives 0.44. That supports a large change's direction, and not its size. The other quantities are unchecked. No measured shift was compared for Ga. No measured shift was compared for Sn.", "limits": "There is no silicon channel, gate metal or fixed charge, and the layer was put at the interface by hand. The potentials have no explicit long-range electrostatics. PET-MAD's energies favour large dipoles more than r²SCAN's do, so it probably exaggerates differences between layers. The slab's free faces can set its gap. The melt's height is fixed by an assumed volume for each oxide, which the added thickness mostly repeats.", "note": "This is one small glass. Its step scatters from glass to glass by 0.6 to 1.2 V, depending on the layer, so only the mean of many is a prediction. A state's shares are as the DFT code divides it among the atoms, and another division would give other shares.", "zero_of_the_shifts": "The blank only adds HfO₂ to HfO₂, which should shift nothing, yet its vacuum step lies 0.26 ± 0.05 V from that of the stack with no layer, for an unknown cause. So the zero of these shifts is unsure by about that much, and those from the blank were mostly more negative than the measured ones.", "threshold_shift_of_all_cells_V": {"mean": 0.035, "standard_error": 0.071, "cells": 122, "mean_from_the_stack_with_no_layer": 0.296}, "r2SCAN": {"vacuum_step_hafnia_less_silica_eV": -0.55, "slab_gap_eV": 3.008, "highest_filled_state_shares": {"O": 0.95, "Si": 0.0, "Hf": 0.05, "Ga": 0.0, "Sn": 0.0}, "lowest_empty_state_shares": {"O": 0.61, "Si": 0.04, "Hf": 0.05, "Ga": 0.04, "Sn": 0.27}, "threshold_shift_V": -1.374, "largest_force_left_eV_per_angstrom": 0.101, "dopants": {"Ga": {"effective_coordination_number": 4.32, "oxygen_bond_angstrom": 1.871, "share_of_its_oxygens_on_Si": 0.35, "share_of_its_oxygens_on_Hf": 0.59}, "Sn": {"effective_coordination_number": 5.02, "oxygen_bond_angstrom": 2.037, "share_of_its_oxygens_on_Si": 0.29, "share_of_its_oxygens_on_Hf": 0.59}}, "Si_O_Si_bridges": 42, "oxygens_on_one_Si": 11, "O_O_bonds": 0}, "structure_from_the_learned_potentials": {"cell_angstrom": [10.5, 10.5, 29.0], "elements": "O O O O O Si O Si O O O O Si O Si O Si O Si O O O O Si O Si Si Si O Si O O O Si O Si Si O Si Si O O Si O O Si O Si O O O O O O O Si Si O O O O Si O O O O O O Si O O Si O O O O Hf O Hf Hf Hf Hf O O O O O O O Hf O O O O O O Hf O Hf Hf O O O O O O Hf O O O O Hf O Hf O O O Hf O Hf O O O O Hf O O O O O Hf Hf Hf O O Hf Hf O O Hf O Hf Hf Hf Ga O O O Ga O Sn O O Sn O O Sn O Ga O Sn O O O O Ga", "tags": "1110100010101001100111111110100100011111110100100011001110100000010000101121112222212122212111212212111121221121212122222211221222121111121121121111111111111111111111", "positions_angstrom": [[5.013, 1.056, 10.478], [2.084, 7.879, 9.974], [4.714, 3.146, 11.973], [7.817, 4.798, 8.012], [9.091, 0.564, 11.934], [1.522, 1.25, 6.261], [5.402, 3.393, 7.755], [4.64, 0.647, 6.392], [5.497, 8.245, 16.85], [2.52, 8.545, 5.441], [4.282, 4.57, 9.818], [1.077, 5.396, 6.741], [4.899, 10.394, 9.39], [9.558, 6.74, 7.973], [8.636, 4.002, 6.855], [9.37, 1.204, 9.367], [1.105, 8.538, 11.113], [3.071, 0.876, 6.147], [10.462, 2.067, 8.614], [7.685, 8.079, 11.813], [1.952, 9.047, 12.4], [6.654, 4.696, 11.151], [6.676, 1.373, 12.366], [8.211, 1.714, 12.722], [1.747, 4.248, 11.848], [9.006, 7.334, 12.451], [4.505, 9.362, 16.277], [1.106, 8.886, 6.158], [8.667, 3.133, 12.015], [4.436, 5.568, 5.76], [0.708, 10.421, 5.698], [0.741, 2.95, 9.766], [4.964, 9.688, 5.758], [10.241, 6.297, 6.553], [1.336, 2.779, 5.655], [7.307, 8.382, 10.226], [5.03, 4.589, 11.284], [8.405, 9.468, 9.794], [5.169, 1.61, 11.956], [9.44, 0.001, 10.448], [0.214, 2.965, 17.713], [9.154, 4.976, 10.196], [2.011, 4.146, 6.288], [0.417, 9.864, 10.44], [1.316, 8.785, 7.785], [4.153, 4.334, 8.239], [1.619, 1.509, 11.836], [5.995, 3.208, 6.23], [0.04, 7.7, 5.775], [4.352, 5.691, 7.38], [3.697, 8.745, 15.007], [10.326, 7.61, 11.537], [7.597, 3.036, 6.125], [9.241, 5.176, 5.886], [3.316, 10.022, 9.475], [1.37, 2.898, 11.206], [8.239, 4.602, 11.508], [9.753, 3.099, 7.596], [8.691, 5.737, 12.568], [5.626, 4.54, 5.366], [3.855, 8.33, 7.68], [4.02, 8.399, 6.05], [4.667, 7.1, 5.314], [5.421, 1.825, 5.626], [1.115, 1.322, 7.806], [5.878, 9.129, 9.822], [2.792, 3.655, 7.641], [5.012, 0.698, 7.976], [2.661, 8.774, 8.702], [3.067, 4.83, 5.246], [4.322, 5.605, 12.283], [8.626, 5.834, 8.941], [2.499, 2.128, 16.519], [2.934, 3.852, 14.63], [2.209, 2.03, 23.753], [7.659, 5.332, 18.01], [3.928, 9.862, 19.602], [5.791, 3.227, 19.242], [7.459, 8.428, 23.326], [2.207, 5.841, 22.231], [0.458, 8.429, 23.329], [0.459, 3.177, 23.328], [7.459, 6.955, 21.938], [5.467, 8.538, 19.499], [0.458, 9.679, 21.744], [0.292, 5.496, 18.019], [0.459, 1.706, 21.938], [5.71, 7.283, 23.752], [0.459, 4.429, 21.746], [5.923, 6.92, 18.305], [9.206, 9.722, 23.699], [3.374, 9.865, 17.427], [1.89, 5.596, 20.188], [0.631, 0.368, 18.22], [9.207, 2.03, 23.752], [5.706, 2.685, 15.403], [3.959, 8.428, 23.329], [7.457, 1.705, 21.938], [3.818, 2.066, 14.997], [5.708, 5.841, 22.23], [1.822, 6.479, 13.517], [0.906, 8.884, 15.77], [5.932, 5.673, 20.098], [7.765, 7.84, 18.891], [2.208, 7.281, 23.754], [9.267, 5.527, 20.068], [5.707, 0.592, 22.228], [9.208, 7.281, 23.754], [5.657, 0.43, 20.094], [0.117, 7.918, 18.815], [3.956, 4.427, 21.747], [0.676, 9.601, 19.722], [7.458, 9.678, 21.742], [1.952, 6.771, 18.588], [3.956, 9.678, 21.745], [9.35, 7.623, 14.025], [2.206, 9.723, 23.702], [2.208, 0.592, 22.229], [0.459, 6.956, 21.939], [9.208, 0.593, 22.227], [5.708, 2.032, 23.753], [5.708, 4.473, 23.704], [9.205, 0.119, 19.963], [2.227, 0.665, 14.58], [7.458, 3.177, 23.329], [3.958, 1.705, 21.939], [9.15, 7.24, 16.536], [3.958, 6.954, 21.942], [7.456, 4.428, 21.745], [2.205, 4.472, 23.705], [6.725, 4.152, 16.447], [9.208, 5.842, 22.229], [7.243, 9.691, 19.544], [2.476, 4.065, 18.406], [3.936, 6.521, 18.805], [1.476, 4.135, 16.527], [4.245, 4.536, 19.253], [9.208, 4.471, 23.702], [2.278, 0.449, 20.177], [9.326, 1.469, 18.139], [5.709, 9.723, 23.702], [0.359, 4.176, 19.51], [7.455, 4.168, 19.705], [3.958, 3.177, 23.33], [2.813, 5.015, 13.159], [7.537, 5.241, 15.12], [7.529, 6.964, 9.476], [9.095, 2.906, 19.644], [2.426, 0.2, 12.84], [2.404, 8.476, 19.635], [1.463, 0.337, 16.41], [5.192, 5.032, 17.385], [2.276, 6.244, 16.564], [9.312, 9.024, 15.634], [7.895, 2.534, 16.978], [7.568, 9.675, 15.094], [2.185, 7.519, 15.055], [4.156, 0.966, 13.061], [9.198, 5.931, 15.152], [5.126, 0.316, 15.81], [7.133, 0.993, 15.785], [7.657, 0.163, 17.817], [0.085, 4.796, 15.313], [9.885, 0.446, 16.129], [8.302, 1.799, 14.298], [9.192, 6.694, 18.397]]}, "structure_after_r2SCAN": {"cell_angstrom": [10.5, 10.5, 29.0], "elements": "O O O O O Si O Si O O O O Si O Si O Si O Si O O O O Si O Si Si Si O Si O O O Si O Si Si O Si Si O O Si O O Si O Si O O O O O O O Si Si O O O O Si O O O O O O Si O O Si O O O O Hf O Hf Hf Hf Hf O O O O O O O Hf O O O O O O Hf O Hf Hf O O O O O O Hf O O O O Hf O Hf O O O Hf O Hf O O O O Hf O O O O O Hf Hf Hf O O Hf Hf O O Hf O Hf Hf Hf Ga O O O Ga O Sn O O Sn O O Sn O Ga O Sn O O O O Ga", "tags": "1110100010101001100111111110100100011111110100100011001110100000010000101121112222212122212111212212111121221121212122222211221222121111121121121111111111111111111111", "positions_angstrom": [[4.988, 1.074, 10.466], [2.092, 7.887, 9.979], [4.79, 3.159, 11.986], [7.817, 4.798, 8.012], [9.143, 0.584, 11.938], [1.522, 1.25, 6.261], [5.402, 3.393, 7.755], [4.64, 0.647, 6.392], [5.493, 8.36, 16.766], [2.52, 8.545, 5.441], [4.285, 4.548, 9.82], [1.077, 5.396, 6.741], [4.891, 10.402, 9.39], [9.558, 6.74, 7.973], [8.636, 4.002, 6.855], [9.364, 1.21, 9.359], [1.101, 8.551, 11.108], [3.071, 0.876, 6.147], [10.462, 2.067, 8.614], [7.666, 8.085, 11.798], [1.924, 9.076, 12.405], [6.678, 4.726, 11.102], [6.719, 1.338, 12.29], [8.23, 1.733, 12.692], [1.797, 4.239, 11.824], [8.998, 7.356, 12.426], [4.492, 9.452, 16.174], [1.106, 8.886, 6.158], [8.669, 3.146, 11.974], [4.436, 5.568, 5.76], [0.708, 10.421, 5.698], [0.74, 2.956, 9.757], [4.964, 9.688, 5.758], [10.241, 6.297, 6.553], [1.336, 2.779, 5.655], [7.299, 8.392, 10.217], [5.062, 4.598, 11.273], [8.395, 9.489, 9.805], [5.201, 1.611, 11.944], [9.448, 0.012, 10.444], [0.262, 3.089, 17.673], [9.178, 4.992, 10.186], [2.011, 4.146, 6.288], [0.422, 9.868, 10.411], [1.316, 8.785, 7.785], [4.153, 4.334, 8.239], [1.734, 1.494, 11.744], [5.995, 3.208, 6.23], [0.04, 7.7, 5.775], [4.352, 5.691, 7.38], [3.711, 8.836, 14.883], [10.312, 7.626, 11.501], [7.597, 3.036, 6.125], [9.241, 5.176, 5.886], [3.308, 10.03, 9.46], [1.432, 2.896, 11.169], [8.254, 4.621, 11.491], [9.753, 3.099, 7.596], [8.695, 5.76, 12.548], [5.626, 4.54, 5.366], [3.855, 8.33, 7.68], [4.02, 8.399, 6.05], [4.667, 7.1, 5.314], [5.421, 1.825, 5.626], [1.115, 1.322, 7.806], [5.868, 9.134, 9.814], [2.792, 3.655, 7.641], [5.012, 0.698, 7.976], [2.661, 8.774, 8.702], [3.067, 4.83, 5.246], [4.365, 5.63, 12.259], [8.626, 5.834, 8.941], [2.544, 2.209, 16.485], [2.96, 3.943, 14.602], [2.23, 2.163, 23.692], [7.705, 5.465, 17.943], [3.948, 9.989, 19.555], [5.873, 3.38, 19.054], [7.479, 8.56, 23.265], [2.228, 5.974, 22.17], [0.479, 8.562, 23.268], [0.48, 3.31, 23.267], [7.48, 7.087, 21.877], [5.492, 8.686, 19.416], [0.478, 9.812, 21.683], [0.322, 5.624, 17.955], [0.48, 1.839, 21.878], [5.73, 7.416, 23.691], [0.48, 4.562, 21.685], [5.956, 7.065, 18.233], [9.227, 9.854, 23.638], [3.328, 9.936, 17.305], [1.896, 5.743, 20.12], [0.66, 0.487, 18.166], [9.228, 2.163, 23.691], [5.724, 2.777, 15.402], [3.98, 8.56, 23.268], [7.478, 1.838, 21.877], [3.842, 2.149, 14.964], [5.728, 5.974, 22.169], [1.842, 6.537, 13.432], [0.927, 8.979, 15.649], [5.964, 5.792, 20.022], [7.794, 7.988, 18.832], [2.229, 7.414, 23.694], [9.294, 5.678, 20.004], [5.728, 0.725, 22.167], [9.229, 7.414, 23.693], [5.672, 0.568, 20.03], [0.154, 8.056, 18.73], [3.977, 4.56, 21.686], [0.699, 9.724, 19.667], [7.478, 9.811, 21.681], [1.99, 6.902, 18.518], [3.977, 9.81, 21.684], [9.35, 7.697, 13.98], [2.226, 9.855, 23.642], [2.228, 0.725, 22.168], [0.479, 7.088, 21.878], [9.229, 0.726, 22.166], [5.729, 2.164, 23.692], [5.728, 4.606, 23.644], [9.226, 0.251, 19.897], [2.222, 0.779, 14.538], [7.479, 3.31, 23.268], [3.979, 1.838, 21.878], [9.163, 7.36, 16.488], [3.979, 7.087, 21.881], [7.477, 4.561, 21.684], [2.226, 4.605, 23.644], [6.753, 4.26, 16.423], [9.229, 5.975, 22.168], [7.265, 9.835, 19.491], [2.516, 4.225, 18.327], [3.97, 6.658, 18.758], [1.511, 4.242, 16.466], [4.301, 4.677, 19.144], [9.228, 4.604, 23.641], [2.302, 0.578, 20.11], [9.369, 1.617, 18.092], [5.729, 9.856, 23.641], [0.395, 4.324, 19.46], [7.502, 4.316, 19.646], [3.979, 3.31, 23.269], [2.837, 5.073, 13.119], [7.564, 5.322, 15.077], [7.536, 6.98, 9.456], [9.13, 3.046, 19.596], [2.474, 0.213, 12.841], [2.431, 8.607, 19.569], [1.509, 0.402, 16.374], [5.216, 5.213, 17.291], [2.309, 6.365, 16.487], [9.339, 9.13, 15.568], [7.971, 2.662, 16.91], [7.593, 9.786, 15.059], [2.199, 7.605, 14.956], [4.2, 0.978, 13.06], [9.217, 6.023, 15.142], [5.136, 0.405, 15.751], [7.149, 1.095, 15.776], [7.663, 0.317, 17.759], [0.118, 4.905, 15.254], [9.94, 0.539, 16.07], [8.285, 1.873, 14.261], [9.229, 6.836, 18.346]]}, "run_times": ["melt and quench of 2 cells with the learned potential PET-MAD, 64 runs (166 atoms): 2,485 to 5,979 s each on 4 vCPUs (AMD EPYC, Intel Xeon).", "r²SCAN relaxation, 128 runs (166 atoms): 150 to 1,558 s each on 16 vCPUs (AMD EPYC, Intel Xeon).", "HSE06 single point, 4 runs (166 atoms): 434 to 637 s each on 16 vCPUs (AMD EPYC)."]}